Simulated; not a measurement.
{"formula": "Mn3Fe3(PO4)4", "space_group": "P2_1", "property": "effective masses", "method": {"name": "r²SCAN+U without spin–orbit coupling or phonons, as the bare bands' conductivity masses, averaged over each edge's carriers at 300 K", "program": "The DFT code and BoltzTraP2 26.3.1"}, "notes": ["A carrier's mass is the harmonic mean over directions.", "The distance to the next band is the least at one k-point, among the states within 0.1 eV of the edge.", "A density-of-states mass is that of one band with both spins which would hold as many carriers.", "The moments are held in their order, which a real crystal may have lost at 300 K. Another order, even of nearly the same energy, can halve or double a heavy mass.", "Values are capped at 50 mₑ. A heavier mass is only rough, and the interpolation's noise can make it far too light.", "These masses can depend strongly on the U, and with the same U two codes differed by a quarter in one of our tests. Real carriers in such a crystal may hop as small polarons, which are left out.", "Coordinates of k are in the reciprocal axes of the conventional cell.", "The remaining notes are on the crystal's structure and ground state.", "In our tests on oxides, the gap in r²SCAN with a U missed measured ones by 0.5 eV on average, and was about as often too wide as too narrow.", "r²SCAN+U can choose the wrong magnetic order, or give one to a crystal that really has none."], "caution": "Some of these results are doubtful; see the notes after them.", "values": {"electron_mass_mₑ": 0.66, "electron_masses_by_direction_mₑ": {"at 18° from a": 0.54, "at 18° from the normal to the ab plane": 0.65, "along b": 0.88}, "electron_density_of_states_mass_mₑ": 0.41, "effective_density_of_conduction_states_at_300_K_per_cm3": 6.5e+18, "conduction_bottom_at": "Γ", "distance_to_the_next_conduction_band_of_its_spin_eV": 0.21, "distance_to_the_conduction_bottom_of_the_other_spin_eV": 0.11, "hole_mass_mₑ": "over 50", "hole_masses_by_direction_mₑ": {"at 7° from a": "over 50", "along b": "over 50", "at 7° from the normal to the ab plane": "over 50"}, "hole_density_of_states_mass_mₑ": 21, "effective_density_of_valence_states_at_300_K_per_cm3": 2.5e+21, "valence_top_at": "zone-boundary point k = (0, 0, 0.5)", "distance_to_the_next_valence_band_of_its_spin_eV": 0.0, "distance_to_the_valence_top_of_the_other_spin_eV": 0.03}, "structure": {"cell": {"a": 6.271, "b": 11.28, "c": 8.862, "beta": 99.65}, "sites": [["Mn", "2a", 0.0794, 0, 0.2219], ["Mn", "2a", 0.3964, 0.5359, 0.5631], ["Mn", "2a", 0.4144, 0.8394, 0.7708], ["Fe", "2a", 0.123, 0.3056, 0.4257], ["Fe", "2a", 0.1307, 0.6157, 0.1351], ["Fe", "2a", 0.3711, 0.2248, 0.863], ["P", "2a", 0.0569, 0.3354, 0.103], ["P", "2a", 0.1389, 0.0572, 0.5908], ["P", "2a", 0.3623, 0.7822, 0.4065], ["P", "2a", 0.445, 0.5067, 0.8943], ["O", "2a", 0.0119, 0.4612, 0.0343], ["O", "2a", 0.0763, 0.2466, 0.9754], ["O", "2a", 0.0715, 0.4827, 0.4324], ["O", "2a", 0.1259, 0.1404, 0.7277], ["O", "2a", 0.1155, 0.7961, 0.8031], ["O", "2a", 0.1419, 0.13, 0.4428], ["O", "2a", 0.1597, 0.8567, 0.3629], ["O", "2a", 0.2381, 0.508, 0.7733], ["O", "2a", 0.2647, 0.3373, 0.2246], ["O", "2a", 0.3465, 0.9842, 0.6229], ["O", "2a", 0.3556, 0.7171, 0.5593], ["O", "2a", 0.3808, 0.0484, 0.1971], ["O", "2a", 0.3757, 0.6903, 0.2781], ["O", "2a", 0.4231, 0.3526, 0.5761], ["O", "2a", 0.4262, 0.5935, 0.0249], ["O", "2a", 0.4901, 0.3799, 0.9608]], "relaxed_in": "r²SCAN+U (U = 1.7 eV on Mn and 2.5 eV on Fe)", "starting_structure": "a calculated one from the Materials Project"}, "ground_state": {"method": "r²SCAN+U", "program": "dft", "energy_above_hull_meV_per_atom": 11, "magnetic_order": "ferrimagnetic", "kind_of_order_is_decided_in_this_method": false}, "notes_on_the_results": {"notes": ["Holes, whose edge lies at the zone-boundary point k = (0, 0, 0.5): 89 mₑ at 7° from a, 110 along b and 160 at 7° from the normal to the ab plane, with a harmonic mean of 110. Their density-of-states mass, that of one band with both spins which would hold as many carriers as all their valleys do, is 21.4 mₑ. At the edge's own wavevector, the next band of its spin lies 0.03 eV lower. Among the states within 0.1 eV of the edge, that vertical distance falls to zero. The other spin's edge lies about 0.03 eV lower.", "HSE06 puts the valence top at zone-boundary point k = (0.5, 0, 0), so the holes' masses may differ from these.", "The remaining notes are on the crystal's structure and ground state.", "The magnetic order is undecided, since the lowest states are too close to rank with confidence."], "on_the_method": {"known_error": "We have no test on magnets or on bands as narrow as its holes', whose masses depend strongly on the functional and the U, and whose real carriers often hop as small polarons."}}, "run_times": {"this_property": ["r²SCAN+U single point with band energies, 7 runs (52 atoms, 72 k-points, spin-polarised): from 89 s (bands at 32 k-points) to 13 min (bands at 160 k-points) on 16 vCPUs, summing to 47 min.", "BoltzTraP2, band interpolation and Boltzmann transport (52 atoms, 21 bands, 329 irreducible k-points): 5 s on 4 vCPUs (Intel Xeon).", "Together these used 12 vCPU-hours."]}}